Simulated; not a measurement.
{"formula": "Ag8Ga3", "space_group": "C2/m", "property": "relaxed structure and formation energy", "method": {"name": "r²SCAN", "program": "dft", "known_error": "On alloys and other crystals with few anions or none in our tests, it missed measured formation enthalpies by 0.05 eV per atom and volumes by 1.5% on average. Its competing phases and elements may have used any of our builds. Put on one zero, their energies agreed within 0.13 meV per atom in nine of ten, but about one magnetic run in fifty ended in another state."}, "notes": ["A learned potential took the relaxation's first steps, and DFT finished it. No distortion of lower symmetry was looked for, except any that an order of spins or orbitals brings, so the crystal may be unstable against one.", "The hull is built from a list of measured and predicted phases of these elements, in the same method. Most of those were relaxed by a learned potential and then loosely by DFT, which in a few left the potential's cell as it was.", "In our tests the cohesive energies of 22 transition metals missed by 0.4 eV per atom on average, and a compound carries its elements' errors in proportion.", "The states at the Fermi level are averaged over about 0.1 eV.", "A label such as Ag1 counts that element's sites, in the structure's order.", "The formation energy is relative to fcc Ag and α-Ga.", "Our list of phases has no other structure of this formula, so none was compared."], "structure": {"cell": {"a": 10.365, "b": 3.025, "c": 12.215, "beta": 104.27}, "sites": [["Ag", "4i", 0.1913, 0, 0.2915], ["Ag", "4i", 0.2829, 0, 0.9077], ["Ag", "4i", 0.3714, 0, 0.5254], ["Ag", "4i", 0.4592, 0, 0.1723], ["Ga", "2a", 0, 0, 0], ["Ga", "4i", 0.0813, 0, 0.6537]], "relaxed_in": "r²SCAN", "before_relaxation": {"source": "a calculated one from the Alexandria database", "space_group": "C2/m", "cell": {"a": 10.365, "b": 3.215, "c": 11.938, "beta": 105.21}, "sites": [["Ag", "4i", 0.1882, 0, 0.2862], ["Ag", "4i", 0.2852, 0, 0.9103], ["Ag", "4i", 0.3719, 0, 0.5307], ["Ag", "4i", 0.4546, 0, 0.1735], ["Ga", "2a", 0, 0, 0], ["Ga", "4i", 0.088, 0, 0.6512]]}}, "values": {"formation_energy_eV_per_atom": 0.017, "energy_above_hull_meV_per_atom": 31, "cohesive_energy_eV_per_atom": 2.84, "band_gap_eV": 0.0, "states_at_fermi_level_per_eV_per_atom": 0.26, "unenhanced_sommerfeld_coefficient_mJ_per_K2_per_mol_of_atoms": 0.61, "density_g_per_cm3": 9.59, "volume_Å3_per_atom": 16.87, "magnetic_order": "none", "dimensions_of_bonding": 3, "is_polar": false, "nearest_neighbours_Å": {"Ag–Ga": 2.71}, "neighbours": {"Ag1": "3 Ga (2 at 2.74 and 1 at 3.06 Å) and 9 Ag at 2.90 to 3.03 Å", "Ag2": "3 Ga (2 at 2.71 and 1 at 3.29 Å) and 10 Ag at 2.89 to 3.30 Å", "Ag3": "4 Ga (2 at 2.79 and 2 at 2.80 Å) and 8 Ag at 2.87 to 3.03 Å [anticuboctahedron]", "Ag4": "4 Ga (2 at 2.71 and 2 at 2.72 Å) and 7 Ag at 2.89 to 3.06 Å", "Ga1": "8 Ag at 2.71 Å and 2 Ga at 3.03 Å", "Ga2": "10 Ag at 2.72 to 3.29 Å and 2 Ga at 3.03 Å"}, "lowest_mixture_of_other_formulas": [{"formula": "Ag3Ga", "space_group": "R3", "share_of_atoms": 0.97, "formation_energy_eV_per_atom": -0.014, "structure_is_by_analogy": true}, {"formula": "Ga", "share_of_atoms": 0.03}], "energy_above_that_mixture_meV_per_atom": 31}, "notes_on_the_results": {"notes": ["No lower state came from starting with parallel spins."]}, "run_times": {"relaxation_and_ground_state": ["The learned potential PET-MAD, first guess at the structure, which DFT may not use (11 atoms): 10 s on 4 vCPUs (AMD EPYC).", "r²SCAN single point, 2 runs (11 atoms): 15 s (192 k-points, light settings) and 18 s (60 k-points, spin-polarised) on 4 vCPUs (AMD EPYC).", "r²SCAN single point, 3 runs (11 atoms): from 10 s (192 k-points, spin-polarised, light settings) to 16 s (500 k-points) on 16 vCPUs (AMD EPYC), summing to 36 s.", "r²SCAN relaxation, 2 runs (11 atoms): 21 s (216 k-points, 9 steps) and 33 s (500 k-points, 7 steps) on 16 vCPUs (AMD EPYC).", "r²SCAN single point with band energies (11 atoms, 300 k-points, bands at 314 k-points): 22 s on 16 vCPUs (AMD EPYC).", "Together these used 33 vCPU-minutes."]}}